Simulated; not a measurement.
{"formula": "TlTaOBr2Cl2", "space_group": "C2", "property": "relaxed structure and formation energy", "method": {"name": "r²SCAN+rVV10", "program": "our DFT code", "known_error": "On layered crystals in our tests, it missed measured formation enthalpies by 0.08 eV per atom and volumes by 1.9% on average. Its competing phases and elements may have used any of our builds. Put on one zero, their energies agreed within 0.13 meV per atom in nine of ten, but about one magnetic run in fifty ended in another state."}, "notes": ["A learned potential took the relaxation's first steps, and DFT finished it. No distortion of lower symmetry was looked for, except any that an order of spins or orbitals brings, so the crystal may be unstable against one.", "The values with spin–orbit coupling rest on a further run, with no atom moved. All the others leave it out. In our tests on six compounds, our DFT code and VASP differed by 0.01 eV per atom on average in the coupling's effect on the formation energy.", "The hull is built from a list of measured and predicted phases of these elements, in the same method. Most of those were relaxed by a learned potential and then loosely by DFT, which in a few left the potential's cell as it was.", "In our tests the cohesive energies of 22 transition metals missed by 0.4 eV per atom on average, and a compound carries its elements' errors in proportion.", "Without spin–orbit coupling, which lowers free atoms of Tl, Pb, Bi and Po, the cohesive energy is too high.", "Our list of phases has no other structure of this formula, so none was compared.", "The gap of a halide in r²SCAN+rVV10 is typically 25 to 35% too narrow, by our tests."], "values": {"formation_energy_eV_per_atom": -1.672, "energy_above_hull_meV_per_atom": 0, "cohesive_energy_eV_per_atom": 4.4, "band_gap_eV": 2.14, "gap_is_direct": false, "least_direct_gap_eV": 2.53, "density_g_per_cm3": 5.94, "volume_Å3_per_atom": 25.25, "magnetic_order": "none", "formation_energy_with_spin_orbit_eV_per_atom": -1.644, "band_gap_with_spin_orbit_eV": 2.07, "least_direct_gap_with_spin_orbit_eV": 2.42, "dimensions_of_bonding": 2, "is_polar": true, "nearest_neighbours_Å": {"Ta–O": 1.84, "Ta–Cl": 2.38, "Ta–Br": 2.55, "Tl–Cl": 3.26}, "neighbours": {"Tl": "4 Cl (2 at 3.26 and 2 at 3.29 Å) and 4 Br (2 at 3.36 and 2 at 3.38 Å) [TlCl₄Br₄ cube]", "Ta": "2 O at 1.84 and 2.04 Å (180° apart), 2 Cl at 2.38 Å and 2 Br at 2.55 Å [TaO₂Cl₂Br₂ octahedron, uneven bonds, angles 87 to 93°]", "O": "2 Ta at 1.84 and 2.04 Å (180° apart)", "Br": "1 Ta at 2.55 Å and 2 Tl at 3.36 and 3.38 Å", "Cl": "1 Ta at 2.38 Å and 2 Tl at 3.26 and 3.29 Å"}, "shortest_distances_of_other_pairs_Å": {"Tl–Tl": 3.88, "Ta–Ta": 3.88}, "lowest_mixture_of_other_formulas": [{"formula": "TlTaCl6", "space_group": "C2/c", "share_of_atoms": 0.381, "formation_energy_eV_per_atom": -1.597, "structure_is_from": "the Materials Project"}, {"formula": "TlTaOBr4", "space_group": "C2", "share_of_atoms": 0.333, "formation_energy_eV_per_atom": -1.472, "structure_is_from": "Alexandria"}, {"formula": "TaO2Br", "space_group": "Cmcm", "share_of_atoms": 0.191, "formation_energy_eV_per_atom": -2.529, "structure_is_from": "OQMD"}, {"formula": "TlBr", "space_group": "Pm-3m", "share_of_atoms": 0.095, "formation_energy_eV_per_atom": -0.954, "structure_is_from": "the Materials Project"}], "energy_above_that_mixture_meV_per_atom": 0}, "structure": {"cell": {"a": 12.579, "b": 3.881, "c": 7.606, "beta": 107.85}, "sites": [["Tl", "2a", 0, 0, 0], ["Ta", "2b", 0, 0.4719, 0.5], ["O", "2b", 0, 0.9982, 0.5], ["Br", "4c", 0.1542, 0.5055, 0.8091], ["Cl", "4c", 0.136, 0.5064, 0.3412]], "relaxed_in": "r²SCAN+rVV10", "before_relaxation": {"source": "a calculated one from the Open Quantum Materials Database", "space_group": "C2", "cell": {"a": 14.043, "b": 3.924, "c": 7.684, "beta": 106.58}, "sites": [["Tl", "2a", 0, 0, 0], ["Ta", "2b", 0, 0.4708, 0.5], ["O", "2b", 0, 0.9991, 0.5], ["Br", "4c", 0.1384, 0.5063, 0.8014], ["Cl", "4c", 0.1221, 0.5078, 0.3377]]}}, "notes_on_the_results": {"notes": ["Through its 4 Br and 4 Cl, Tl shares faces with 2 Tl, and edges with 4 Ta. Through its 2 O, 2 Br and 2 Cl, Ta shares edges with 4 Tl, and corners with 2 Ta (Ta–O–Ta 180°).", "The strongest bonds, judged by their lengths, form layers, and the shortest contact between those is Cl–Cl at 3.68 Å.", "The formation energy is relative to hcp Tl, bcc Ta, O₂ molecules, solid Br₂ and Cl₂ molecules.", "No moments survive from a start with parallel spins.", "The band gap is indirect, from the zone-boundary point k = (0, 0, 0.5) to the zone-boundary point k = (0.5, 0.5, 0). The least direct gap lies at the zone-boundary point k = (0, 0, 0.5). Here k is in the reciprocal axes of the conventional cell."]}, "run_times": {"relaxation_and_ground_state": ["The learned potential PET-MAD, first guess at the structure, which DFT may not use (7 atoms): 15 s on 4 vCPUs (AMD EPYC).", "Our DFT code, r²SCAN+rVV10 single point, 2 runs (7 atoms): 8 s (36 k-points) and 27 s (60 k-points, spin-polarised) on 4 vCPUs (Intel Xeon).", "Our DFT code, r²SCAN+rVV10 relaxation (7 atoms, 60 k-points, 8 steps): 42 s on 4 vCPUs (Intel Xeon).", "Our DFT code, r²SCAN+rVV10 relaxation (7 atoms, 225 k-points, 2 steps): 7 s on 16 vCPUs (AMD EPYC).", "Our DFT code, r²SCAN+rVV10 single point with band energies, 2 runs (7 atoms, 60 k-points): 8 s (bands at 12 k-points) and 24 s (bands at 88 k-points) on 4 vCPUs (Intel Xeon).", "Our DFT code, r²SCAN+rVV10+SOC single point with band energies (7 atoms, 36 k-points, bands at 12 k-points): 5 s on 16 vCPUs (AMD EPYC).", "Together these used 11 vCPU-minutes."]}}